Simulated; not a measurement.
{"material": "amorphous SiO₂/largely crystalline HfO₂ with an oxide layer of 75% Ti and 25% Bi", "family": "dipole layers between amorphous silica and largely crystalline hafnia", "design": {"dopant": "Ti", "codopant": "Bi", "share": 25}, "added_cations_1e14_per_cm2": {"Bi": 1.81, "Ti": 5.44}, "method": "Learned potentials made this structure. NEP89 quenched the two films, and PET-MAD relaxed them, and then, with every mass set to 25 u, melted the middle of the stack at 5000 K, held it at 3200 K for 4.5 ps, cooled it to 1400 K in 9 ps and then to 100 K, and relaxed it. r²SCAN at 500 eV (PAW, Γ point, dipole correction) then relaxed it for up to 12 steps, towards 0.12 eV/Å. Atoms tagged 0 stayed where the potentials put them, and those tagged 2 moved as one body. The undoped stacks' and crystalline oxides' values were calculated beforehand in the DFT code, with the same PAW files. A threshold shift is the vacuum step of a blank, which is the same stack with a layer of HfO₂, less this stack's.", "check_against_measurements": "This method missed its check: for six elements, differences between mean shifts were 0.32 V off, where 0.25 was allowed and predicting no change gives 0.44. That supports a large change's direction, and not its size. The other quantities are unchecked. No measured shift was compared for Bi. Measured with Ti alone, in other stacks: about +0.25 V for 1 nm of its oxide (Maeng et al., Applied Physics Letters 96, 082905, 2010).", "limits": "There is no silicon channel, gate metal or fixed charge, and the layer was put at the interface by hand. The potentials have no explicit long-range electrostatics. PET-MAD's energies favour large dipoles more than r²SCAN's do, so it probably exaggerates differences between layers. The slab's free faces can set its gap. The melt's height is fixed by an assumed volume for each oxide, which the added thickness mostly repeats.", "note": "This is one small glass. Its step scatters from glass to glass by 0.6 to 1.2 V, depending on the layer, so only the mean of many is a prediction. A state's shares are as the DFT code divides it among the atoms, and another division would give other shares.", "zero_of_the_shifts": "The blank only adds HfO₂ to HfO₂, which should shift nothing, yet its vacuum step lies 0.26 ± 0.05 V from that of the stack with no layer, for an unknown cause. So the zero of these shifts is unsure by about that much, and those from the blank were mostly more negative than the measured ones.", "threshold_shift_of_all_cells_V": {"mean": -0.28, "standard_error": 0.057, "cells": 126, "mean_from_the_stack_with_no_layer": -0.018}, "r2SCAN": {"vacuum_step_hafnia_less_silica_eV": -1.091, "slab_gap_eV": 2.99, "highest_filled_state_shares": {"O": 0.95, "Si": 0.0, "Hf": 0.04, "Ti": 0.0, "Bi": 0.0}, "lowest_empty_state_shares": {"O": 0.19, "Si": 0.0, "Hf": 0.03, "Ti": 0.77, "Bi": 0.01}, "threshold_shift_V": -0.536, "largest_force_left_eV_per_angstrom": 0.139, "dopants": {"Bi": {"effective_coordination_number": 3.3, "oxygen_bond_angstrom": 2.2, "share_of_its_oxygens_on_Si": 0.43, "share_of_its_oxygens_on_Hf": 0.57}, "Ti": {"effective_coordination_number": 4.44, "oxygen_bond_angstrom": 1.888, "share_of_its_oxygens_on_Si": 0.28, "share_of_its_oxygens_on_Hf": 0.64}}, "Si_O_Si_bridges": 42, "oxygens_on_one_Si": 12, "O_O_bonds": 0}, "structure_from_the_learned_potentials": {"cell_angstrom": [10.5, 10.5, 29.0], "elements": "O O O Si O Si Si Si O O O O O O Si O Si Si O O O O O O Si O Si O O Si Si Si O Si O O O Si Si O O O O O O O O Si O O O Si O Si O O O O O O Si O Si O Si O Si O Si O Si O O O O O O O Hf O O O O O O Hf Hf Hf O Hf O Hf O O Hf O O O O O O O O O O Hf O O Hf O O O O Hf O Hf Hf O O O O Hf O Hf O O Hf O O O Hf Hf O O Hf Hf Hf Hf O Hf Hf O O Hf O O O O Ti Ti Ti O O Bi Ti Ti O O Ti O O Bi O O O O O", "tags": "10100011111111100111100011000101010111110011101110101110000000100111000011211211212212221111122212121121122211221111222221211221111121222221222111111111111111111111111", "positions_angstrom": [[5.825, 8.357, 13.924], [4.009, 0.845, 5.697], [1.162, 1.15, 11.687], [4.506, 9.771, 5.812], [3.148, 3.468, 6.165], [2.521, 4.906, 6.761], [3.145, 5.57, 9.676], [8.983, 2.987, 9.202], [5.38, 8.312, 16.528], [9.901, 5.368, 11.585], [9.556, 2.299, 12.852], [10.127, 8.856, 12.21], [1.892, 4.984, 10.507], [7.46, 9.343, 12.133], [3.52, 1.512, 14.27], [4.399, 2.02, 8.057], [7.486, 9.611, 6.004], [4.624, 1.114, 9.45], [4.977, 2.169, 14.515], [3.213, 0.548, 10.084], [9.089, 0.554, 11.113], [7.993, 0.663, 5.862], [10.472, 0.589, 6.247], [8.596, 8.468, 5.589], [5.325, 7.414, 15.179], [5.281, 8.002, 11.356], [9.773, 7.464, 6.145], [3.448, 8.718, 5.101], [9.188, 4.302, 8.275], [2.575, 0.388, 11.567], [3.411, 1.947, 6.76], [6.459, 8.095, 12.455], [0.634, 7.739, 5.256], [10.195, 1.728, 11.5], [2.069, 1.305, 7.418], [2.25, 9.325, 11.874], [1.442, 6.865, 12.326], [8.881, 9.465, 11.358], [1.008, 5.364, 11.847], [7.688, 3.156, 10.135], [2.666, 6.396, 6.053], [0.243, 10.16, 8.642], [8.839, 8.774, 9.886], [4.668, 5.454, 10.375], [1.297, 4.332, 13.041], [9.349, 5.873, 6.072], [5.648, 10.268, 9.431], [1.062, 8.269, 11.632], [0.775, 7.996, 10.06], [8.902, 1.745, 8.141], [5.187, 2.161, 10.526], [9.834, 4.478, 6.786], [3.234, 7.229, 9.759], [1.31, 3.799, 14.583], [10.234, 2.718, 10.219], [1.863, 9.152, 6.941], [10.144, 7.732, 7.722], [6.03, 9.548, 5.231], [9.42, 3.087, 5.981], [0.948, 4.583, 6.935], [9.185, 1.55, 6.54], [3.348, 5.159, 8.118], [4.823, 7.077, 10.129], [7.209, 9.273, 7.566], [2.166, 7.961, 5.827], [4.808, 4.17, 16.645], [10.234, 8.659, 9.03], [7.313, 6.746, 12.314], [1.078, 0.036, 7.302], [4.611, 9.432, 7.41], [5.838, 8.989, 8.364], [5.655, 7.423, 8.753], [0.581, 0.781, 20.132], [0.38, 6.086, 18.254], [1.712, 4.329, 23.847], [2.393, 2.628, 14.574], [5.858, 7.681, 20.278], [4.151, 0.82, 23.896], [9.958, 0.903, 18.381], [7.726, 3.952, 15.821], [1.747, 2.582, 21.89], [5.748, 0.768, 16.776], [1.711, 0.829, 23.843], [6.964, 7.823, 23.847], [0.635, 9.337, 18.268], [5.589, 4.323, 22.373], [0.34, 4.325, 22.371], [8.257, 6.072, 23.471], [0.662, 4.405, 20.255], [9.829, 4.263, 18.687], [7.551, 3.858, 13.054], [1.889, 6.202, 19.697], [0.323, 0.642, 16.58], [4.154, 4.322, 23.897], [5.588, 0.821, 22.374], [9.402, 0.825, 23.899], [1.678, 5.025, 15.579], [1.749, 9.573, 21.889], [8.517, 9.832, 17.933], [9.404, 4.324, 23.897], [3.275, 9.742, 18.021], [8.287, 7.867, 19.636], [9.72, 2.576, 22.081], [3.124, 0.254, 15.216], [0.695, 2.707, 18.353], [8.255, 9.572, 23.472], [9.725, 9.577, 22.083], [4.472, 2.572, 22.084], [4.674, 7.856, 18.552], [6.03, 2.704, 18.256], [6.999, 6.074, 21.888], [9.723, 6.074, 22.078], [3.161, 7.877, 19.959], [7.316, 2.538, 19.837], [5.936, 9.547, 18.681], [1.847, 9.938, 16.471], [8.254, 2.574, 23.474], [4.474, 9.571, 22.081], [7.0, 9.568, 21.89], [6.963, 4.326, 23.844], [1.713, 7.822, 23.841], [4.674, 0.829, 18.621], [1.75, 6.07, 21.885], [9.716, 7.83, 18.216], [0.584, 7.81, 20.25], [4.474, 6.071, 22.081], [0.338, 0.827, 22.374], [5.832, 0.999, 20.264], [3.112, 0.776, 20.048], [5.876, 4.264, 20.204], [1.965, 9.567, 19.83], [2.109, 2.643, 19.748], [9.405, 7.822, 23.893], [8.435, 4.317, 20.139], [0.341, 7.823, 22.369], [5.592, 7.821, 22.374], [3.005, 6.071, 23.469], [3.004, 2.573, 23.472], [4.154, 7.821, 23.897], [7.086, 5.976, 19.751], [3.005, 9.57, 23.471], [6.997, 2.572, 21.891], [6.961, 0.822, 23.844], [6.101, 2.698, 16.078], [3.549, 2.488, 18.284], [3.531, 0.99, 12.718], [3.016, 6.667, 17.767], [3.857, 6.825, 14.943], [8.746, 2.915, 14.485], [7.357, 9.579, 19.849], [2.417, 6.591, 16.038], [8.324, 0.649, 20.004], [9.077, 5.689, 14.38], [6.871, 2.092, 11.706], [8.086, 5.909, 15.987], [8.465, 5.42, 12.731], [5.554, 6.021, 18.398], [7.788, 1.525, 15.126], [4.692, 4.161, 18.417], [3.131, 4.535, 19.57], [8.71, 2.526, 18.28], [7.212, 9.872, 16.177], [8.824, 7.572, 16.44], [1.438, 8.105, 15.852], [6.476, 6.289, 15.329], [8.318, 5.602, 17.96], [10.392, 3.258, 15.171]]}, "structure_after_r2SCAN": {"cell_angstrom": [10.5, 10.5, 29.0], "elements": "O O O Si O Si Si Si O O O O O O Si O Si Si O O O O O O Si O Si O O Si Si Si O Si O O O Si Si O O O O O O O O Si O O O Si O Si O O O O O O Si O Si O Si O Si O Si O Si O O O O O O O Hf O O O O O O Hf Hf Hf O Hf O Hf O O Hf O O O O O O O O O O Hf O O Hf O O O O Hf O Hf Hf O O O O Hf O Hf O O Hf O O O Hf Hf O O Hf Hf Hf Hf O Hf Hf O O Hf O O O O Ti Ti Ti O O Bi Ti Ti O O Ti O O Bi O O O O O", "tags": "10100011111111100111100011000101010111110011101110101110000000100111000011211211212212221111122212121121122211221111222221211221111121222221222111111111111111111111111", "positions_angstrom": [[6.269, 7.86, 13.872], [4.009, 0.845, 5.697], [1.377, 1.06, 11.756], [4.506, 9.771, 5.812], [3.148, 3.468, 6.165], [2.521, 4.906, 6.761], [3.385, 5.381, 9.708], [9.124, 2.963, 9.218], [5.97, 7.877, 16.412], [10.262, 5.05, 11.438], [9.835, 2.577, 12.582], [10.471, 8.701, 12.19], [2.246, 4.66, 10.569], [7.834, 9.005, 12.265], [4.005, 1.165, 14.094], [4.399, 2.02, 8.057], [7.486, 9.611, 6.004], [4.714, 1.133, 9.425], [5.494, 1.771, 14.262], [3.286, 0.568, 9.993], [9.334, 0.441, 11.311], [7.993, 0.663, 5.862], [10.472, 0.589, 6.247], [8.596, 8.468, 5.589], [5.833, 6.92, 15.122], [5.728, 7.681, 11.356], [9.773, 7.464, 6.145], [3.448, 8.718, 5.101], [9.188, 4.302, 8.275], [2.761, 0.262, 11.483], [3.411, 1.947, 6.76], [6.933, 7.658, 12.419], [0.634, 7.739, 5.256], [10.441, 1.67, 11.397], [2.069, 1.305, 7.418], [2.503, 9.182, 11.734], [1.68, 6.678, 12.213], [9.183, 9.33, 11.447], [1.32, 5.128, 11.843], [8.059, 3.186, 10.434], [2.666, 6.396, 6.053], [0.243, 10.16, 8.642], [9.014, 8.712, 9.956], [4.977, 5.244, 10.19], [1.694, 4.179, 13.087], [9.349, 5.873, 6.072], [5.698, 10.256, 9.435], [1.342, 8.088, 11.51], [0.978, 7.925, 9.934], [8.902, 1.745, 8.141], [5.376, 2.195, 10.435], [9.834, 4.478, 6.786], [3.426, 7.016, 10.026], [1.805, 3.435, 14.525], [10.495, 2.488, 9.999], [1.863, 9.152, 6.941], [10.144, 7.732, 7.722], [6.03, 9.548, 5.231], [9.42, 3.087, 5.981], [0.948, 4.583, 6.935], [9.185, 1.55, 6.54], [3.348, 5.159, 8.118], [5.054, 6.884, 10.156], [7.209, 9.273, 7.566], [2.166, 7.961, 5.827], [5.423, 3.788, 16.508], [10.346, 8.626, 9.025], [7.776, 6.304, 12.228], [1.078, 0.036, 7.302], [4.611, 9.432, 7.41], [5.838, 8.989, 8.364], [5.655, 7.423, 8.753], [1.385, 0.421, 19.928], [1.181, 5.737, 18.028], [2.566, 3.94, 23.65], [2.94, 2.321, 14.44], [6.747, 7.339, 20.077], [5.005, 0.431, 23.7], [10.716, 0.496, 18.176], [8.276, 3.534, 15.832], [2.601, 2.193, 21.693], [6.281, 0.374, 16.525], [2.565, 0.44, 23.646], [7.817, 7.434, 23.651], [1.292, 8.959, 18.125], [6.442, 3.934, 22.177], [1.194, 3.936, 22.174], [9.11, 5.683, 23.274], [1.455, 4.019, 20.031], [10.634, 3.878, 18.45], [7.497, 3.445, 13.092], [2.67, 5.827, 19.531], [1.092, 0.248, 16.386], [5.007, 3.933, 23.701], [6.442, 0.432, 22.178], [10.255, 0.436, 23.702], [2.138, 4.547, 15.653], [2.603, 9.184, 21.692], [9.224, 9.446, 17.554], [10.258, 3.935, 23.7], [3.957, 9.355, 17.842], [9.122, 7.485, 19.297], [10.574, 2.187, 21.884], [3.687, -0.142, 14.986], [1.464, 2.304, 18.142], [9.109, 9.182, 23.276], [10.579, 9.188, 21.887], [5.326, 2.182, 21.887], [5.456, 7.449, 18.419], [6.776, 2.286, 18.041], [7.852, 5.685, 21.691], [10.577, 5.685, 21.881], [3.986, 7.506, 19.816], [8.092, 2.149, 19.611], [6.69, 9.173, 18.457], [2.534, 9.485, 16.314], [9.108, 2.184, 23.277], [5.327, 9.182, 21.884], [7.853, 9.179, 21.693], [7.817, 3.937, 23.647], [2.567, 7.433, 23.644], [5.406, 0.424, 18.481], [2.603, 5.681, 21.688], [10.424, 7.404, 17.741], [1.448, 7.414, 20.094], [5.327, 5.682, 21.884], [1.191, 0.438, 22.177], [6.646, 0.614, 20.068], [3.902, 0.365, 19.893], [6.705, 3.862, 20.0], [2.706, 9.154, 19.635], [2.864, 2.225, 19.557], [10.259, 7.433, 23.697], [9.24, 3.953, 19.89], [1.194, 7.434, 22.172], [6.445, 7.432, 22.177], [3.858, 5.682, 23.273], [3.857, 2.184, 23.276], [5.007, 7.432, 23.701], [7.93, 5.602, 19.539], [3.858, 9.181, 23.275], [7.851, 2.183, 21.694], [7.814, 0.433, 23.647], [6.621, 2.305, 15.858], [4.309, 2.088, 18.135], [3.881, 0.751, 12.528], [3.778, 6.242, 17.684], [4.342, 6.349, 14.935], [9.237, 2.68, 14.413], [8.143, 9.14, 19.614], [2.937, 6.108, 16.073], [9.119, 0.201, 19.734], [9.423, 4.914, 14.073], [6.944, 1.826, 11.754], [8.664, 5.465, 15.734], [8.7, 4.717, 12.383], [6.357, 5.627, 18.246], [8.317, 1.176, 14.885], [5.446, 3.766, 18.296], [3.931, 4.126, 19.438], [9.485, 2.14, 18.091], [7.792, 9.529, 15.909], [9.45, 7.13, 16.012], [1.922, 7.615, 15.9], [6.994, 5.803, 15.233], [9.146, 5.294, 17.707], [10.921, 2.753, 15.044]]}, "run_times": ["melt and quench of 2 cells with the learned potential PET-MAD, 64 runs (167 atoms): 2,158 to 6,281 s each on 4 vCPUs (AMD EPYC, Intel Xeon).", "r²SCAN relaxation, 128 runs (167 atoms): 103 to 1,185 s each on 16 vCPUs (AMD EPYC, Intel Xeon).", "HSE06 single point, 4 runs (167 atoms): 488 to 725 s each on 16 vCPUs (AMD EPYC, Intel Xeon)."]}